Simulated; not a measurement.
{"series": "Sn on Sc's site in different crystals", "what_changes": "the host, in order of its band gap", "about": "These values are gathered from the members' own records, and the series may have further members that aren't given here. A pair of members is compared in the methods that have both. The methods disagree on it if two put it in opposite orders, each by more than any stated margin, and it's otherwise too close to tell if one is within that margin. Signs are counted likewise. A percentage is null where the mean size is within the margin. Agreement between methods doesn't show that they're right.", "quantities": [{"quantity": "the donor level, at which it stops being positive, in eV below the conduction-band bottom", "methods_and_checks": ["Each member is one guest atom in a supercell at one k-point, corrected for the cell's size, and usually by a larger cell in r²SCAN, which in narrow gaps has four. With VASP its structures were searched for in PBEsol and relaxed in r²SCAN, with rVV10 where that is named. The hybrids HSE06 and DD-RSH-CAM, in our DFT code, start mainly from those and from each other's, and r²SCAN's levels are set against HSE06's band edges, so the three aren't independent. Spin–orbit coupling is left out. Where an element has several sites, members may be on different ones. A value that isn't settled is left out, and the members' own records have further doubts. On 104 measured levels r²SCAN was 14% of the gap off on average, which passed our mark. It missed on 3d metals on a site and in Ge. On 105 measured levels HSE06 was 13% of the gap off on average, which passed our mark. It missed on 3d metals on a site, on interstitials and in Ge. On 98 measured levels DD-RSH-CAM was 16% of the gap off on average, which passed our mark. It missed on 3d metals on a site, on interstitials, in Ge, on single acceptors, on interstitial hydrogen and on 3d metals. The tests of the method as it's run here weren't blind: the calculation, and our rules for which values count, were refined after results on those cases had been seen, though nothing was fitted to them. In earlier blind tests against measurement, all three passed our mark on hydrogen and missed it on single donors, and r²SCAN passed it on 3d metals and missed it on single acceptors. A level in the gap is never negative, so the tally of signs says nothing here."], "members": [{"member": "Sc2O3 (Ia-3)", "note": "It is (+1/−1) in each method.", "r²SCAN": 1.35, "HSE06": 1.29, "DD-RSH-CAM": 1.87}, {"member": "ScAl7N8 (Cm)", "note": "It is (+1/−1) in HSE06 and DD-RSH-CAM. It isn't settled in r²SCAN.", "HSE06": 0.67, "DD-RSH-CAM": 0.74}], "agreement": {"margin": 0.05, "all methods": {"on_each_member's_sign": {"agree": 2, "disagree": 0}, "on_each_pair's_order": {"agree": 1, "disagree": 0}}, "DD-RSH-CAM against HSE06": {"on_each_member's_sign": {"agree": 2, "disagree": 0}, "on_each_pair's_order": {"agree": 1, "disagree": 0}, "mean_difference": 0.325, "mean_absolute_difference_as_percent_of_the_mean_size": 33.2, "mean_absolute_difference_in_changes_between_members_as_percent_of_their_mean_size": 82.3}}}, {"quantity": "the acceptor level, at which it turns negative, in eV above the valence-band top", "methods_and_checks": ["Each member is one guest atom in a supercell at one k-point, corrected for the cell's size, and usually by a larger cell in r²SCAN, which in narrow gaps has four. With VASP its structures were searched for in PBEsol and relaxed in r²SCAN, with rVV10 where that is named. The hybrids HSE06 and DD-RSH-CAM, in our DFT code, start mainly from those and from each other's, and r²SCAN's levels are set against HSE06's band edges, so the three aren't independent. Spin–orbit coupling is left out. Where an element has several sites, members may be on different ones. A value that isn't settled is left out, and the members' own records have further doubts. On 104 measured levels r²SCAN was 14% of the gap off on average, which passed our mark. It missed on 3d metals on a site and in Ge. On 105 measured levels HSE06 was 13% of the gap off on average, which passed our mark. It missed on 3d metals on a site, on interstitials and in Ge. On 98 measured levels DD-RSH-CAM was 16% of the gap off on average, which passed our mark. It missed on 3d metals on a site, on interstitials, in Ge, on single acceptors, on interstitial hydrogen and on 3d metals. The tests of the method as it's run here weren't blind: the calculation, and our rules for which values count, were refined after results on those cases had been seen, though nothing was fitted to them. In earlier blind tests against measurement, all three passed our mark on hydrogen and missed it on single donors, and r²SCAN passed it on 3d metals and missed it on single acceptors. A level in the gap is never negative, so the tally of signs says nothing here."], "members": [{"member": "Sc2O3 (Ia-3)", "note": "It is (+1/−1) in each method.", "r²SCAN": 4.34, "HSE06": 4.43, "DD-RSH-CAM": 5.4}, {"member": "ScAl7N8 (Cm)", "note": "It is (+1/−1) in HSE06 and DD-RSH-CAM. It isn't settled in r²SCAN.", "HSE06": 4.67, "DD-RSH-CAM": 5.26}], "agreement": {"margin": 0.05, "all methods": {"on_each_member's_sign": {"agree": 2, "disagree": 0}, "on_each_pair's_order": {"agree": 0, "disagree": 1}}, "DD-RSH-CAM against HSE06": {"on_each_member's_sign": {"agree": 2, "disagree": 0}, "on_each_pair's_order": {"agree": 0, "disagree": 1}, "mean_difference": 0.78, "mean_absolute_difference_as_percent_of_the_mean_size": 17.1, "mean_absolute_difference_in_changes_between_members_as_percent_of_their_mean_size": 158.3}}}, {"quantity": "formation energy from the elements at 0 K, with the Fermi level in mid-gap, in eV", "methods_and_checks": ["The guest comes from its element at 0 K, and any atom that it replaces returns to its own, so no compound limits their chemical potentials. The Fermi level is in the middle of HSE06's gap, and each method has its own lowest charge there. The elements have r²SCAN's structures and magnetic orders in each method, but for weak moments and moves worth under 0.05 eV, and any change that r²SCAN found in a larger supercell is added in each. Unless it's noted otherwise, the r²SCAN and rev-vdW-DF2 values are VASP's, shifted by our DFT code's difference from it on single points in r²SCAN. The HSE06 value comes from the same code and supercells as its levels, with no dispersion forces. The rev-vdW-DF2 value comes from single points in VASP on r²SCAN's structures and spins, at each charge within 0.5 eV of the lowest in r²SCAN. HSE06's and rev-vdW-DF2's formation energies haven't been checked against measurements."], "members": [{"member": "Sc2O3 (Ia-3)", "note": "HSE06's value rests on elemental Sc, and a hybrid is poorly suited to a metal with partly filled d bands.", "r²SCAN": 5.28, "HSE06": 5.35, "rev-vdW-DF2": 5.37}, {"member": "ScAl7N8 (Cm)", "note": "HSE06's value rests on elemental Sc, and a hybrid is poorly suited to a metal with partly filled d bands.", "r²SCAN": 3.78, "HSE06": 3.87, "rev-vdW-DF2": 3.76}], "agreement": {"margin": 0.1, "all methods": {"on_each_member's_sign": {"agree": 2, "disagree": 0}, "on_each_pair's_order": {"agree": 1, "disagree": 0}}, "HSE06 against r²SCAN": {"on_each_member's_sign": {"agree": 2, "disagree": 0}, "on_each_pair's_order": {"agree": 1, "disagree": 0}, "mean_difference": 0.08, "mean_absolute_difference_as_percent_of_the_mean_size": 1.8, "mean_absolute_difference_in_changes_between_members_as_percent_of_their_mean_size": 1.3}, "rev-vdW-DF2 against r²SCAN": {"on_each_member's_sign": {"agree": 2, "disagree": 0}, "on_each_pair's_order": {"agree": 1, "disagree": 0}, "mean_difference": 0.035, "mean_absolute_difference_as_percent_of_the_mean_size": 1.2, "mean_absolute_difference_in_changes_between_members_as_percent_of_their_mean_size": 7.3}}}]}